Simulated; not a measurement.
{"formula": "C6H9N3S3", "space_group": "P6_3/m", "property": "band gap under pressure", "method": {"name": "r²SCAN+rVV10, from cells of slightly less and more volume with the shape and atoms relaxed, at 0 K", "program": "dft", "known_error": "In our tests of r²SCAN on nine mostly stiff crystals without moments, the gap's dE/d ln V was on average 1.0 eV from the measured one and its dE/dP 7 meV per GPa, though a soft crystal's error per GPa can be many times that."}, "notes": ["Its molecules, chains or layers are only weakly bound to one another, so the modulus, and any slope per GPa, is rough.", "The remaining notes are on the crystal's structure and ground state.", "In a crystal of molecules, the gap in r²SCAN+rVV10 was typically 35 to 45% narrower than by G₀W₀ in our tests."], "caution": "Some of these results are doubtful; see the notes after them.", "structure": {"cell": {"a": 8.728, "c": 6.669}, "sites": [["C", "6h", 0.0462, 0.1659, 0.25], ["C", "6h", 0.4786, 0.0817, 0.25], ["H", "6h", 0.464, 0.4188, 0.25], ["H", "12i", 0.1577, 0.6682, 0.6159], ["N", "6h", 0.1767, 0.1263, 0.25], ["S", "6h", 0.1217, 0.392, 0.25]], "relaxed_in": "r²SCAN+rVV10", "starting_structure": "a measured one from the Crystallography Open Database"}, "values": {"gap_slope_with_pressure_meV_per_GPa": -211, "gap_slope_with_log_volume_eV": 2.76, "least_direct_gap_slope_with_log_volume_eV": 2.76, "hydrostatic_bulk_modulus_GPa": 13.1}, "ground_state": {"method": "r²SCAN+rVV10", "program": "dft", "energy_above_hull_meV_per_atom": 180, "band_gap_eV": 3.2, "magnetic_order": "none"}, "notes_on_the_results": {"notes": ["With 2% less and more volume (steps of 0.02 in ln V), and the shape and atoms relaxed, the pressure changes by +0.28 and −0.24 GPa, which is a bulk modulus of 13.1 GPa. Each 1% of volume changes a by 0.24% and c by 0.51%.", "The r²SCAN+rVV10 gap changes by −56 meV when squeezed and by +54 meV when stretched, so dE/d ln V is 2.76 eV and dE/dP is −211.3 meV per GPa.", "The gap stays direct, so the least direct gap has nearly the same slope.", "Its elastic constants didn't settle whether the structure is mechanically stable, and these results are for it with its symmetry kept.", "The remaining notes are on the crystal's structure and ground state.", "Its volume ends 8% smaller than in the measured structure from which it began. The calculation leaves out thermal and zero-point expansion."]}, "run_times": {"this_property": ["r²SCAN+rVV10 relaxation in a fixed cell, 5 runs (42 atoms, 150 k-points): from 10 s (1 step) to 49 s (7 steps) on 16 vCPUs, summing to 1.9 min.", "r²SCAN+rVV10 single point with band energies, 3 runs (42 atoms, 36 k-points, bands at 33 k-points): 11 to 17 s each on 16 vCPUs (Intel Xeon), summing to 40 s.", "Together these used 41 vCPU-minutes."]}}